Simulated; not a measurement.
{"subject": "Diffusion of Ir along the coincidence interface of Cu(111) with Ti-terminated TiN(111)", "series": ["Solutes and the host's own atoms diffusing along the coincidence interface of Cu(111) with Ti-terminated TiN(111), in which the moving element changes", "Diffusion of Ir along interfaces of Cu (fcc), in which the liner or cap changes"], "method": "Plane-wave PAW r²SCAN, at a cutoff of 570 eV, with no spin–orbit coupling, zero-point energy, tunnelling or entropy. The periodic cell has 147 sites and one defect, 8.8 Å from its images. Its size is fixed, as are the atoms at its second interface, 14.7 Å away through the Cu and 9.6 Å on the other side. The perfect crystal's cell has 108 sites, and meshes that are about as dense. A learned potential proposed the defect's forms and the hops between them, some of several atoms at once, from 4.5 Å into the Cu, where heights are negative, to 1.0 Å beyond the interface. The guest wasn't tried on the sites of the TiN or inside that, where it may lie lower. An optimiser of ours then relaxed on r²SCAN's forces the forms that might be lowest, and the forms and saddles of the lowest routes, aiming at 0.03 eV/Å, on 6 k-points and with a Gaussian smearing of 0.25 eV. Those runs had no spin. It passed by those of the host's hops that the potential, corrected by the case's DFT results, put about 0.3 eV or more under their route's top. Hops in which atoms pass from site to site in a ring round the cell were left out. Each relaxed hop was traced from end to end, in steps that move no atom by more than about 1 Å, so a short one may have no points but its ends and its top. No frequencies were calculated. Each energy is a single point on 35 k-points, with a search for lower electronic states, extrapolated from a smearing of 0.15 eV. There the program solves a few k-points and interpolates to the rest, and the search's trials take a coarser mesh. The other methods are such single points on r²SCAN's deciding structures, on 35 k-points, scaled to their own volume of Cu: PBEsol (480 eV, lengths × 0.9964) and RPBE (480 eV, lengths × 1.0269). Lengths, charges and moments are r²SCAN's. A route is a chain of hops that carries Ir on without end, at least partly along the named direction, and its migration barrier is its highest point over that defect's lowest form. A guest and its vacancy or extra atom travel together, within about half the cell's width, so routes on which they part are left out. Each activation energy counts from the lowest state in its own cell, so where the interface binds the mover it can have a higher one than the crystal and still carry more. An activation energy adds the cost of forming that defect from the lowest state of Ir in the same cell, with the host's atoms taken from or given to the perfect crystal.", "known_errors": "In random cases without a gap, a second search, twice as hard and on another potential, changed the easiest direction's value by 0.03 eV on average (2% of the mean value), and by over 0.1 eV in 4 of 32, and the other direction's by 0.02 eV on average (1% of the mean value), and by over 0.1 eV in 3 of 32. In tests, mostly of metals' grain boundaries, a new search in a cell of about twice the area changed the easiest direction's value by 0.15 eV on average (8% of the mean value), and by over 0.1 eV in 7 of 12, and the other direction's by 0.13 eV on average (6% of the mean value), and by over 0.1 eV in 3 of 11. One ordered boundary or interface at 0 K isn't a real one, which is more disordered and has many routes.", "lab_check": "This sort missed its lab check, of activation energies along wires' interfaces. Differences between liners or caps were off by 0.39 eV, or 128% of their measured size. Real liners and caps are often amorphous, and ours are crystals.", "clean_interface": {"method": "r²SCAN", "surface_cells_of_wire_and_partner": [4, 3], "angle_between_their_shortest_lattice_vectors_deg": 30.0, "wire_strain_percent": 0, "partner_principal_strains_percent": [-2.4, -2.4], "wire_thickness_A": 14.7, "partner_thickness_A": 9.6, "wire_atoms_in_a_full_layer": 12, "wire_atoms_added_at_the_interface": 0, "wires_outer_layers": [{"atoms": 12, "spacing_from_the_partners_first_layer_A": 2.27}], "pairs_across_the_interface": {"Cu-N": {"shortest_A": 3.52}, "Cu-Ti": {"shortest_A": 2.5, "within_3.5_A": {"pairs_per_nm2": 54.2, "mean_A": 2.87}}}, "work_of_separation_J_m2": 3.65, "work_of_parting_one_layer_within_the_wire_J_m2": 3.0, "found_by": "learned potentials' searches over translations and the number of the wire's atoms, with the lowest forms relaxed in r²SCAN. The orientation and termination were chosen, and the interface was kept sharp."}, "doubts": ["Some of these results are doubtful; see the notes after them."], "in_the_perfect_crystal": [{"defect": "Ir on a site", "searched": {"PET-MAD": {"starts": 5, "forms": 1}, "r²SCAN": {"forms": 1}}, "forms": [{"form": "A", "Ir": {"neighbours_A": {"Cu": [2.56, 2.56, 2.56, 2.56, 2.56, 2.56, 2.56, 2.56, 2.56, 2.56, 2.56, 2.56]}, "next_atom_beyond_those_A": 3.58, "Voronoi_volume_A3": 11.9, "from_the_nearest_Cu_site_A": 0.0, "Bader_charge_e": -0.68}, "over_the_lowest_form_eV": {"r²SCAN": 0.0}}], "lowest_form_over_the_lowest_state_of_Ir_here_eV": {"r²SCAN": 0.0, "PBEsol": 0.0, "RPBE": 0.0}}, {"defect": "Ir in place of Cu, with one Cu vacancy", "searched": {"PET-MAD": {"starts": 20, "forms": 6, "paths": 9}, "r²SCAN": {"forms": 6, "paths": 1}}, "forms": [{"form": "A", "Ir": {"neighbours_A": {"Cu": [2.55, 2.55, 2.55, 2.55, 2.56, 2.56, 2.56, 2.56, 2.56, 2.57, 2.57, 2.57]}, "next_atom_beyond_those_A": 3.58, "Voronoi_volume_A3": 11.8, "from_the_nearest_Cu_site_A": 0.01, "Bader_charge_e": -0.69}, "emptiest_Cu_site_before_it_was_emptied": {"neighbours_A": {"Cu": [2.53, 2.53, 2.53, 2.53, 2.53, 2.53, 2.53, 2.53, 2.53, 2.53, 2.53, 2.53]}, "next_atom_beyond_those_A": 3.58, "Voronoi_volume_A3": 11.4}, "nearest_atom_to_that_site_now_A": 2.49, "Ir_to_that_A": 3.56, "over_the_lowest_form_eV": {"r²SCAN": 0.0}}, {"form": "B", "Ir": {"neighbours_A": {"Cu": [2.56, 2.56, 2.56, 2.56, 2.56, 2.56, 2.56, 2.56, 2.57, 2.57, 2.57, 2.57]}, "next_atom_beyond_those_A": 3.58, "Voronoi_volume_A3": 11.9, "from_the_nearest_Cu_site_A": 0.01, "Bader_charge_e": -0.68}, "emptiest_Cu_site_before_it_was_emptied": {"neighbours_A": {"Cu": [2.53, 2.53, 2.53, 2.53, 2.53, 2.53, 2.53, 2.53, 2.53, 2.53, 2.53, 2.53]}, "next_atom_beyond_those_A": 3.58, "Voronoi_volume_A3": 11.4}, "nearest_atom_to_that_site_now_A": 2.48, "Ir_to_that_A": 6.68, "over_the_lowest_form_eV": {"r²SCAN": 0.03}}, {"form": "C", "Ir": {"neighbours_A": {"Cu": [2.55, 2.55, 2.56, 2.56, 2.56, 2.56, 2.56, 2.56, 2.56, 2.56, 2.57, 2.57]}, "next_atom_beyond_those_A": 3.57, "Voronoi_volume_A3": 11.9, "from_the_nearest_Cu_site_A": 0.01, "Bader_charge_e": -0.68}, "emptiest_Cu_site_before_it_was_emptied": {"neighbours_A": {"Cu": [2.53, 2.53, 2.53, 2.53, 2.53, 2.53, 2.53, 2.53, 2.53, 2.53, 2.53, 2.53]}, "next_atom_beyond_those_A": 3.58, "Voronoi_volume_A3": 11.4}, "nearest_atom_to_that_site_now_A": 2.49, "Ir_to_that_A": 5.65, "over_the_lowest_form_eV": {"r²SCAN": 0.07}}, {"form": "D", "Ir": {"neighbours_A": {"Cu": [2.52, 2.53, 2.53, 2.53, 2.55, 2.55, 2.57, 2.57, 2.58, 2.58, 2.58]}, "next_atom_beyond_those_A": 3.52, "Voronoi_volume_A3": 12.7, "from_the_nearest_Cu_site_A": 0.05, "Bader_charge_e": -0.65}, "emptiest_Cu_site_before_it_was_emptied": {"neighbours_A": {"Cu": [2.53, 2.53, 2.53, 2.53, 2.53, 2.53, 2.53, 2.53, 2.53, 2.53, 2.53, 2.53]}, "next_atom_beyond_those_A": 3.58, "Voronoi_volume_A3": 11.4}, "nearest_atom_to_that_site_now_A": 2.48, "Ir_to_that_A": 2.48, "over_the_lowest_form_eV": {"r²SCAN": 0.12}}], "lowest_form_over_the_lowest_state_of_Ir_here_eV": {"r²SCAN": 1.1, "PBEsol": 1.21, "RPBE": 0.95}, "main_hops": [{"hop": 1, "between_forms": ["D", "D"], "atoms_that_move_A": [["Ir", 2.44]], "Ir_at_the_top": {"neighbours_A": {"Cu": [2.41, 2.42, 2.42, 2.42, 2.71, 2.71, 2.71, 2.71]}, "next_atom_beyond_those_A": 3.29, "Voronoi_volume_A3": 14.8, "Bader_charge_e": -0.54}, "top_over_its_two_ends_eV": {"r²SCAN": [1.42, 1.42]}, "top_over_the_lowest_form_eV": {"r²SCAN": 1.53}}], "lowest_route_in_any_direction": {"hops_in_a_repeat": 4, "repeat_A": 2.53, "highest_hop": 1, "migration_barrier_eV": {"r²SCAN": 1.53, "PBEsol": 1.52, "RPBE": 1.41}}}, {"defect": "Ir as an interstitial, or on a site beside an interstitial Cu atom", "not_calculated": "The learned potential put this defect's forms, and any routes that it found, over 1 eV above another's."}], "at_the_interface": [{"defect": "Ir on a site", "searched": {"PET-MAD": {"starts": 20, "forms": 5}, "r²SCAN": {"forms": 3}}, "forms": [{"form": "A", "Ir": {"height_A": -0.99, "neighbours_A": {"Ti": [2.38, 2.92, 2.96], "Cu": [2.47, 2.56, 2.59, 2.59, 2.61, 2.63, 2.67, 2.68, 2.73]}, "next_atom_beyond_those_A": 3.38, "Voronoi_volume_A3": 12.9, "from_the_nearest_Cu_site_A": 0.18}, "over_the_lowest_form_eV": {"r²SCAN": 0.0}}, {"form": "B", "Ir": {"height_A": -0.89, "neighbours_A": {"Cu": [2.51, 2.51, 2.52, 2.66, 2.66, 2.66, 2.75, 2.75, 2.75], "Ti": [2.59, 2.59, 2.6]}, "next_atom_beyond_those_A": 3.61, "Voronoi_volume_A3": 12.7, "from_the_nearest_Cu_site_A": 0.17}, "over_the_lowest_form_eV": {"r²SCAN": 0.06}}], "lowest_form_over_the_lowest_state_of_Ir_here_eV": {"r²SCAN": 0.0, "PBEsol": 0.0, "RPBE": 0.0}}, {"defect": "Ir in place of Cu, with one Cu vacancy", "searched": {"PET-MAD": {"starts": 96, "forms": 69, "paths": 190}, "r²SCAN": {"forms": 18, "paths": 20, "further_tops_looked_at": 6}}, "forms": [{"form": "A", "Ir": {"height_A": -0.94, "neighbours_A": {"Ti": [2.42, 2.69, 3.01], "Cu": [2.49, 2.55, 2.6, 2.61, 2.62, 2.63, 2.67, 2.75]}, "next_atom_beyond_those_A": 3.33, "Voronoi_volume_A3": 13.7, "from_the_nearest_Cu_site_A": 0.41, "Bader_charge_e": -1.23}, "emptiest_Cu_site_before_it_was_emptied": {"height_A": -1.16, "neighbours_A": {"Cu": [2.4, 2.49, 2.53, 2.53, 2.54, 2.54, 2.54, 2.59, 2.66], "Ti": [2.5]}, "next_atom_beyond_those_A": 3.12, "Voronoi_volume_A3": 12.5}, "nearest_atom_to_that_site_now_A": 2.02, "Ir_to_that_A": 2.43, "over_the_lowest_form_eV": {"r²SCAN": 0.0}}, {"form": "B", "Ir": {"height_A": -0.92, "neighbours_A": {"Ti": [2.53, 2.54, 2.85], "Cu": [2.54, 2.55, 2.59, 2.6, 2.65, 2.67, 2.7, 2.72, 2.72]}, "next_atom_beyond_those_A": 3.49, "Voronoi_volume_A3": 12.9, "from_the_nearest_Cu_site_A": 0.37, "Bader_charge_e": -1.27}, "emptiest_Cu_site_before_it_was_emptied": {"height_A": -1.16, "neighbours_A": {"Cu": [2.4, 2.49, 2.53, 2.53, 2.54, 2.54, 2.54, 2.59, 2.66], "Ti": [2.5]}, "next_atom_beyond_those_A": 3.12, "Voronoi_volume_A3": 12.5}, "nearest_atom_to_that_site_now_A": 1.98, "Ir_to_that_A": 4.41, "over_the_lowest_form_eV": {"r²SCAN": 0.08}}, {"form": "C", "Ir": {"height_A": -1.03, "neighbours_A": {"Ti": [2.33], "Cu": [2.49, 2.55, 2.58, 2.61, 2.62, 2.65, 2.67, 2.69, 2.7]}, "next_atom_beyond_those_A": 3.1, "Voronoi_volume_A3": 13.1, "from_the_nearest_Cu_site_A": 0.23, "Bader_charge_e": -1.06}, "emptiest_Cu_site_before_it_was_emptied": {"height_A": -1.16, "neighbours_A": {"Cu": [2.4, 2.49, 2.53, 2.53, 2.54, 2.54, 2.54, 2.59, 2.66], "Ti": [2.5]}, "next_atom_beyond_those_A": 3.12, "Voronoi_volume_A3": 12.5}, "nearest_atom_to_that_site_now_A": 2.06, "Ir_to_that_A": 4.93, "over_the_lowest_form_eV": {"r²SCAN": 0.28}}], "main_hops": [{"hop": 1, "between_forms": ["one that isn't listed", "one that isn't listed"], "atoms_that_move_A": [["Ir", 2.83]], "Ir_at_the_top": {"height_A": -0.85, "neighbours_A": {"Cu": [2.45, 2.53, 2.57, 2.81, 2.86, 3.01], "Ti": [2.47, 2.48, 2.69]}, "next_atom_beyond_those_A": 3.19, "Voronoi_volume_A3": 15.2, "Bader_charge_e": -1.21}, "top_over_the_lowest_form_eV": {"r²SCAN": 0.7}}, {"hop": 2, "between_forms": ["C", "one that isn't listed"], "atoms_that_move_A": [["Cu", 1.91]], "Cu_at_the_top": {"height_A": -1.01, "neighbours_A": {"Cu": [2.33, 2.37, 2.41]}, "next_atom_beyond_those_A": 2.66, "Voronoi_volume_A3": 14.8, "Bader_charge_e": -0.36}, "top_over_the_lowest_form_eV": {"r²SCAN": 0.74}}, {"hop": 3, "between_forms": ["one that isn't listed", "one that isn't listed"], "atoms_that_move_A": [["Cu", 2.55]], "Cu_at_the_top": {"height_A": -2.12, "neighbours_A": {"Cu": [2.35, 2.36, 2.38, 2.62, 2.74, 2.74, 2.79], "Ir": [2.48]}, "next_atom_beyond_those_A": 3.23, "Voronoi_volume_A3": 14.6, "Bader_charge_e": 0.08}, "top_over_the_lowest_form_eV": {"r²SCAN": 0.74}}, {"hop": 4, "between_forms": ["C", "A"], "atoms_that_move_A": [["Cu", 2.5], ["Ir", 2.45], ["Cu", 2.4]], "Ir_at_the_top": {"height_A": -0.84, "neighbours_A": {"Ti": [2.43, 2.49, 2.73], "Cu": [2.5, 2.5, 2.51, 2.95, 2.96, 3.01]}, "next_atom_beyond_those_A": 3.26, "Voronoi_volume_A3": 15.4, "Bader_charge_e": -1.2}, "top_over_its_two_ends_eV": {"r²SCAN": [0.49, 0.77]}, "top_over_the_lowest_form_eV": {"r²SCAN": 0.77}}], "lowest_route_along_[-101]": {"hops_in_a_repeat": 11, "repeat_A": {"[-101]": 2.53, "[1-21]": 4.38}, "highest_hop": 4, "migration_barrier_eV": {"r²SCAN": 0.77, "PBEsol": 0.86, "RPBE": 0.66}}, "lowest_route_along_[1-21]": {"hops_in_a_repeat": 11, "repeat_A": {"[-101]": 2.53, "[1-21]": 4.38}, "highest_hop": 4, "migration_barrier_eV": {"r²SCAN": 0.77, "PBEsol": 0.86, "RPBE": 0.66}}}, {"defect": "Ir as an interstitial, or on a site beside an interstitial Cu atom", "searched": {"PET-MAD": {"starts": 110, "forms": 29, "paths": 193}, "r²SCAN": {"forms": 1, "further_tops_looked_at": 1}}, "forms": [{"form": "A", "Ir": {"height_A": -0.77, "neighbours_A": {"Ti": [2.36, 2.71, 2.72], "Cu": [2.41, 2.42, 2.53, 2.56, 2.67, 2.72, 2.73]}, "next_atom_beyond_those_A": 2.99, "Voronoi_volume_A3": 12.8, "from_the_nearest_Cu_site_A": 0.46}, "Cu_atom_farthest_off_a_site": {"height_A": -3.92, "neighbours_A": {"Cu": [2.11, 2.22, 2.22, 2.25, 2.26, 2.5, 2.57, 2.58, 2.58, 2.67]}, "next_atom_beyond_those_A": 3.51, "Voronoi_volume_A3": 10.0, "from_the_nearest_Cu_site_A": 1.12}, "Ir_to_that_A": 3.85, "host_atoms_well_off_their_sites": 2, "over_the_lowest_form_eV": {"r²SCAN": 0.0}}], "main_hops": [], "lowest_route_along_[-101]": "None was finished.", "lowest_route_along_[1-21]": "None was finished."}], "result": {"in the perfect crystal": {"carried_in_r²SCAN_by": "Ir in place of Cu, with one Cu vacancy", "activation_energy_eV": {"r²SCAN": 2.64, "PBEsol": 2.73, "RPBE": 2.36}}, "along [-101]": {"carried_in_r²SCAN_by": "Ir in place of Cu, with one Cu vacancy", "activation_energy_eV": {"r²SCAN": 1.64, "PBEsol": 1.84, "RPBE": 1.51}}, "along [1-21]": {"carried_in_r²SCAN_by": "Ir in place of Cu, with one Cu vacancy", "activation_energy_eV": {"r²SCAN": 1.64, "PBEsol": 1.84, "RPBE": 1.51}}, "segregation_energy_eV_negative_if_bound": {"r²SCAN": -0.86, "PBEsol": -0.81, "RPBE": -0.8}, "easiest_top_over_the_lowest_state_in_the_perfect_crystal_eV": {"r²SCAN": 0.77, "PBEsol": 1.02, "RPBE": 0.71}, "easiest_direction_less_the_perfect_crystal_eV": {"r²SCAN": -1.0, "PBEsol": -0.89, "RPBE": -0.85}, "agreement": "The methods agree on the sign. In r²SCAN, PBEsol and RPBE the activation energy is lower along the interface. They span 0.15 eV, or 15% of the largest.", "with_the_segregation_energy_counted": {"about": "That difference plus the segregation energy is the change in the activation energy of the flux of Ir, while it's dilute and in equilibrium with the perfect crystal. A strongly bound one soon fills its sites, and then gains less.", "easiest_direction_less_the_perfect_crystal_eV": {"r²SCAN": -1.86, "PBEsol": -1.7, "RPBE": -1.65}, "agreement": "The methods agree on the sign. In r²SCAN, PBEsol and RPBE that flux has a lower activation energy along the interface. They span 0.21 eV, or 11% of the largest."}, "log10_rates": {"about": "The common logarithm of (kT/h) exp(−E/kT), per second, with that activation energy as E. The prefactor is assumed, and entropies and correlation are left out, so it may be off by a few powers of ten.", "at_100_C": {"easiest direction": {"r²SCAN": -9.3, "PBEsol": -12.0, "RPBE": -7.5, "spread": 4.5}, "perfect crystal": {"r²SCAN": -22.8, "PBEsol": -24.0, "RPBE": -19.0, "spread": 5.0}}, "at_400_C": {"easiest direction": {"r²SCAN": 0.9, "PBEsol": -0.6, "RPBE": 1.8, "spread": 2.4}, "perfect crystal": {"r²SCAN": -6.6, "PBEsol": -7.3, "RPBE": -4.5, "spread": 2.8}}}}, "structures": {"of": "Ir in place of Cu, with one Cu vacancy, at the interface, relaxed in r²SCAN", "cell_A": [[7.5849, 4.3791, 0.0], [-7.5849, 4.3791, 0.0], [0.0, 0.0, 24.2582]], "interface_at_z_A": 12.13, "symbols": "N N N Ti Ti Ti N N N Ti Ti Ti N N N Ti Ti Ti Cu Cu Cu Cu Cu Cu Cu Cu Cu Cu Cu Cu Ti Ti Ti N N N Ti Ti Ti N N N Ti Ti Ti Ti Ti Ti N N N Ti Ti Ti N N N Ti Ti Ti Ti Ti Ti N N N Ti Ti Ti N N N Ti Ti Ti Cu Cu Cu Cu Cu Cu Cu Cu Cu Cu Cu Cu Cu Cu Cu Cu Cu Cu Cu Cu Cu Cu Cu Cu Cu Cu Cu Cu Cu Cu Cu Cu Cu Cu Cu Cu Cu Cu Cu Cu Cu Cu Cu Cu Cu Cu Cu Cu Cu Cu Cu Cu Cu Cu Cu Cu Cu Cu Cu Cu Cu Cu Cu Cu Cu Cu Cu Cu Cu Cu Ir", "lowest_form_A": [[-1.7, 2.94, 19.38], [0.83, 1.48, 19.42], [3.36, 0.02, 19.42], [2.54, 1.51, 20.56], [-2.52, 4.37, 20.56], [-0.04, 2.94, 20.56], [-4.22, 7.32, 19.38], [-1.7, 5.86, 19.42], [0.83, 4.4, 19.42], [0.01, 5.89, 20.56], [-5.05, 8.75, 20.56], [-2.57, 7.32, 20.56], [0.83, 7.32, 19.38], [3.36, 5.86, 19.42], [5.89, 4.4, 19.42], [5.06, 5.89, 20.56], [0.01, 8.75, 20.56], [2.49, 7.32, 20.56], [0.97, 2.94, 22.84], [2.03, 0.63, 22.84], [4.56, 0.86, 22.84], [-1.7, 2.94, 22.77], [-1.56, 7.32, 22.84], [-0.5, 5.01, 22.84], [2.03, 5.24, 22.84], [-4.22, 7.32, 22.77], [3.5, 7.32, 22.84], [4.56, 5.01, 22.84], [7.08, 5.24, 22.84], [0.83, 7.32, 22.77], [2.49, 1.54, 13.24], [-2.53, 4.38, 13.27], [-0.03, 2.97, 13.27], [-0.86, 1.48, 14.4], [1.65, 0.05, 14.39], [1.66, 2.95, 14.47], [3.36, 0.04, 15.63], [-1.71, 2.96, 15.65], [0.82, 1.48, 15.62], [-0.02, 0.03, 16.9], [-0.02, 2.95, 16.91], [2.51, 1.49, 16.91], [1.67, 2.94, 18.18], [-0.85, 1.48, 18.18], [1.68, 0.03, 18.18], [-0.02, 5.91, 13.26], [-5.08, 8.74, 13.25], [-2.55, 7.34, 13.28], [-3.38, 5.87, 14.41], [-0.86, 4.44, 14.43], [-0.86, 7.36, 14.39], [0.82, 4.43, 15.65], [-4.22, 7.33, 15.66], [-1.7, 5.88, 15.64], [-2.54, 4.41, 16.91], [-2.54, 7.33, 16.92], [-0.01, 5.87, 16.91], [-0.86, 7.32, 18.18], [-3.38, 5.86, 18.19], [-0.85, 4.41, 18.19], [5.02, 5.9, 13.28], [-0.02, 8.81, 13.1], [2.49, 7.34, 13.27], [1.67, 5.86, 14.4], [4.19, 4.41, 14.42], [4.18, 7.34, 14.44], [5.89, 4.41, 15.62], [0.82, 7.34, 15.62], [3.35, 5.87, 15.64], [2.51, 4.41, 16.91], [2.51, 7.33, 16.91], [5.04, 5.87, 16.91], [4.2, 7.32, 18.18], [1.68, 5.86, 18.18], [4.2, 4.41, 18.18], [2.16, 2.14, 0.66], [3.4, -0.03, 0.66], [0.85, -0.04, 0.66], [-0.38, 2.19, 0.67], [3.44, 1.38, 2.73], [2.17, 3.57, 2.73], [-0.35, 3.58, 2.73], [0.91, 1.38, 2.73], [-0.31, 0.61, 4.81], [-1.57, 2.8, 4.8], [0.95, 2.8, 4.8], [2.22, 0.61, 4.81], [0.99, -0.16, 6.9], [-0.27, 2.02, 6.89], [2.24, 2.03, 6.87], [3.52, -0.17, 6.86], [-0.23, 3.42, 8.94], [1.0, 1.24, 9.0], [3.51, 1.27, 8.9], [2.29, 3.47, 8.91], [2.29, 0.37, 11.02], [-1.46, 2.63, 11.08], [-0.36, 6.52, 0.66], [0.88, 4.35, 0.66], [-1.68, 4.34, 0.66], [-2.9, 6.57, 0.66], [0.92, 5.77, 2.73], [-0.35, 7.95, 2.74], [-2.88, 7.96, 2.74], [-1.61, 5.77, 2.72], [-2.84, 4.99, 4.79], [-4.11, 7.18, 4.8], [-1.58, 7.19, 4.8], [-0.31, 5.0, 4.79], [-1.53, 4.22, 6.86], [-2.81, 6.41, 6.85], [-0.28, 6.42, 6.85], [0.98, 4.22, 6.86], [-2.76, 7.81, 8.93], [-1.5, 5.65, 8.9], [0.99, 5.66, 8.91], [-0.24, 7.84, 8.97], [-1.39, 7.04, 11.03], [-0.28, 4.8, 11.0], [-2.81, 4.98, 10.9], [-3.95, 7.11, 11.04], [4.69, 6.52, 0.65], [5.93, 4.35, 0.67], [3.38, 4.34, 0.66], [2.15, 6.57, 0.66], [5.98, 5.76, 2.73], [4.7, 7.95, 2.73], [2.18, 7.96, 2.74], [3.44, 5.76, 2.72], [2.22, 4.99, 4.79], [0.95, 7.19, 4.8], [3.48, 7.18, 4.8], [4.75, 4.99, 4.8], [3.52, 4.22, 6.86], [2.26, 6.4, 6.86], [4.8, 6.41, 6.86], [6.05, 4.22, 6.89], [2.3, 7.8, 8.94], [3.6, 5.65, 8.9], [6.09, 5.64, 8.98], [4.84, 7.84, 8.93], [3.7, 7.04, 11.03], [4.92, 4.79, 11.03], [2.3, 4.99, 10.89], [1.03, 7.06, 11.06], [1.15, 2.64, 11.19]], "top_of_the_easiest_route_A": [[-1.7, 2.94, 19.38], [0.83, 1.48, 19.42], [3.36, 0.02, 19.42], [2.54, 1.51, 20.56], [-2.52, 4.37, 20.56], [-0.04, 2.94, 20.56], [-4.22, 7.32, 19.38], [-1.7, 5.86, 19.42], [0.83, 4.4, 19.42], [0.01, 5.89, 20.56], [-5.05, 8.75, 20.56], [-2.57, 7.32, 20.56], [0.83, 7.32, 19.38], [3.36, 5.86, 19.42], [5.89, 4.4, 19.42], [5.06, 5.89, 20.56], [0.01, 8.75, 20.56], [2.49, 7.32, 20.56], [0.97, 2.94, 22.84], [2.03, 0.63, 22.84], [4.56, 0.86, 22.84], [-1.7, 2.94, 22.77], [-1.56, 7.32, 22.84], [-0.5, 5.01, 22.84], [2.03, 5.24, 22.84], [-4.22, 7.32, 22.77], [3.5, 7.32, 22.84], [4.56, 5.01, 22.84], [7.08, 5.24, 22.84], [0.83, 7.32, 22.77], [2.56, 1.46, 13.23], [-2.47, 4.39, 13.26], [0.04, 2.94, 13.11], [-0.82, 1.5, 14.4], [1.71, 0.02, 14.42], [1.7, 2.93, 14.41], [3.39, 0.02, 15.64], [-1.66, 2.95, 15.63], [0.85, 1.49, 15.62], [0.0, 0.02, 16.91], [0.0, 2.94, 16.91], [2.53, 1.48, 16.91], [1.68, 2.94, 18.18], [-0.84, 1.48, 18.18], [1.68, 0.03, 18.18], [0.02, 5.89, 13.25], [-5.02, 8.76, 13.28], [-2.54, 7.34, 13.28], [-3.33, 5.86, 14.42], [-0.81, 4.41, 14.41], [-0.83, 7.33, 14.41], [0.85, 4.41, 15.63], [-4.19, 7.32, 15.65], [-1.66, 5.87, 15.64], [-2.52, 4.4, 16.91], [-2.52, 7.32, 16.91], [0.01, 5.86, 16.91], [-0.85, 7.32, 18.18], [-3.37, 5.86, 18.18], [-0.84, 4.4, 18.18], [5.08, 5.87, 13.28], [0.04, 8.8, 13.23], [2.52, 7.29, 13.27], [1.7, 5.85, 14.43], [4.23, 4.41, 14.44], [4.23, 7.33, 14.41], [5.91, 4.4, 15.64], [0.85, 7.32, 15.64], [3.39, 5.86, 15.65], [2.53, 4.4, 16.91], [2.53, 7.32, 16.91], [5.07, 5.87, 16.91], [4.21, 7.32, 18.18], [1.68, 5.86, 18.18], [4.21, 4.4, 18.18], [2.05, 2.16, 0.67], [3.3, -0.0, 0.66], [0.74, -0.01, 0.66], [-0.49, 2.22, 0.66], [3.24, 1.44, 2.74], [1.97, 3.62, 2.74], [-0.56, 3.62, 2.73], [0.71, 1.43, 2.73], [-0.62, 0.68, 4.78], [-1.88, 2.87, 4.77], [0.65, 2.87, 4.81], [1.91, 0.69, 4.8], [0.59, -0.08, 6.83], [-0.69, 2.12, 6.83], [1.85, 2.13, 6.91], [3.13, -0.05, 6.86], [-0.7, 3.52, 8.92], [0.47, 1.34, 8.87], [3.02, 1.41, 8.97], [1.78, 3.54, 9.13], [0.69, -1.28, 11.06], [-1.1, 0.5, 10.99], [-1.97, 2.79, 11.04], [-0.48, 6.54, 0.66], [0.77, 4.37, 0.67], [-1.79, 4.36, 0.66], [-3.02, 6.59, 0.66], [0.72, 5.81, 2.74], [-0.56, 8.0, 2.72], [-3.09, 8.0, 2.74], [-1.82, 5.81, 2.72], [-3.14, 5.06, 4.79], [-4.41, 7.25, 4.82], [-1.88, 7.24, 4.79], [-0.6, 5.05, 4.8], [-1.92, 4.3, 6.83], [-3.2, 6.5, 6.88], [-0.67, 6.49, 6.85], [0.62, 4.31, 6.92], [-3.21, 7.93, 8.98], [-1.98, 5.7, 8.9], [0.52, 5.78, 8.97], [-0.7, 7.93, 8.89], [-0.73, 4.81, 11.02], [-3.38, 5.05, 11.0], [-4.32, 7.27, 11.11], [4.58, 6.54, 0.66], [5.82, 4.37, 0.66], [3.27, 4.36, 0.66], [2.04, 6.6, 0.66], [5.76, 5.81, 2.72], [4.49, 8.0, 2.72], [1.97, 8.01, 2.73], [3.23, 5.81, 2.72], [1.92, 5.06, 4.82], [0.65, 7.25, 4.78], [3.17, 7.26, 4.79], [4.43, 5.06, 4.8], [3.12, 4.3, 6.91], [1.85, 6.51, 6.87], [4.37, 6.5, 6.84], [5.64, 4.3, 6.86], [1.83, 7.98, 8.92], [3.03, 5.74, 8.91], [5.54, 5.76, 8.9], [4.37, 7.97, 8.89], [3.17, 7.25, 10.89], [4.13, 5.04, 11.04], [1.67, 5.19, 11.07], [-1.76, 6.96, 10.96], [1.11, 1.63, 11.29]]}, "notes_on_the_results": {"doubts": ["For Ir in place of Cu, with one Cu vacancy, at the interface: in this narrow cell it can travel through its periodic image, by a closed row of displaced atoms or by leaving a part of itself behind, which is no lone defect's route. Such forms, and the hops whose proposed paths do so, were set aside. ", "For Ir in place of Cu, with one Cu vacancy, at the interface: its highest hop along [-101] moves 3 atoms at once, by 7.3 Å in all, in a cell only 8.8 Å wide, so its barrier may depend on that width.", "For Ir in place of Cu, with one Cu vacancy, at the interface: its highest hop along [1-21] moves 3 atoms at once, by 7.3 Å in all, in a cell only 8.8 Å wide, so its barrier may depend on that width.", "For Ir as an interstitial, or on a site beside an interstitial Cu atom, at the interface: in this narrow cell it can travel through its periodic image, by a closed row of displaced atoms or by leaving a part of itself behind, which is no lone defect's route. Such forms, and the hops whose proposed paths do so, were set aside, though one such form lies 1.89 eV lower in r²SCAN, at the relaxations' settings. "]}, "run_times": ["search for forms and paths on the learned potential PET-MAD, 27 runs (107 to 148 atoms): 2 to 4,444 s each on 8 vCPUs (AMD EPYC, AMD EPYC 9755, Intel Xeon).", "search for forms and paths on the learned potential PET-MAD, 5 runs (146 to 148 atoms): 41 to 1,913 s each on 16 vCPUs (AMD EPYC, Intel Xeon).", "force constants on the learned potential PET-MAD, from which DFT's optimiser starts, 25 runs (146 to 148 atoms): 40 to 324 s each on 8 vCPUs (AMD EPYC, AMD EPYC 9755, Intel Xeon).", "r²SCAN relaxations of forms, paths and saddles in the DFT code, 33 runs (146 to 148 atoms): 11 to 137 s each on one H100.", "r²SCAN single point, with a search for lower electronic states, in the DFT code, 17 runs (107 to 148 atoms): 41 to 85 s each on one H100.", "PBEsol stresses of the perfect crystal, for its lattice, in the DFT code (1 atoms): 4 s on 16 vCPUs (AMD EPYC).", "PBEsol single point, with a search for lower electronic states, in the DFT code, 10 runs (107 to 148 atoms): 26 to 46 s each on one H100.", "RPBE stresses of the perfect crystal, for its lattice, in the DFT code (1 atoms): 5 s on 16 vCPUs (AMD EPYC).", "RPBE single point, with a search for lower electronic states, in the DFT code, 10 runs (107 to 148 atoms): 26 to 64 s each on one H100.", "PBEsol single point, with a search for lower electronic states, in the DFT code (147 atoms): 26 s on one H200.", "RPBE single point, with a search for lower electronic states, in the DFT code (147 atoms): 28 s on one H200.", "r²SCAN relaxations of forms, paths and saddles in the DFT code, 7 runs (107 to 108 atoms): 283 to 563 s each on 8 vCPUs (AMD EPYC 9755).", "r²SCAN single point, with a search for lower electronic states, in the DFT code (108 atoms): 474 s on 16 vCPUs (AMD EPYC)."]}